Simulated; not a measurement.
{"formula": "Er10Ru10C19", "space_group": "Cm", "property": "relaxed structure and formation energy", "method": {"name": "r²SCAN", "program": "our DFT code", "known_error": "On compounds of trivalent lanthanides with 4f in the core in our tests, it missed measured volumes by 1.5% and five formation enthalpies by 0.1 eV per atom on average. Its competing phases and elements may have used any of our builds. Put on one zero, their energies agreed within 0.13 meV per atom in nine of ten, but about one magnetic run in fifty ended in another state."}, "notes": ["A learned potential took the relaxation's first steps, and DFT finished it. No distortion of lower symmetry was looked for, except any that an order of spins or orbitals brings, so the crystal may be unstable against one.", "The hull is built from a list of measured and predicted phases of these elements, in the same method. Most of those were relaxed by a learned potential and then loosely by DFT, which in a few left the potential's cell as it was.", "The states at the Fermi level are averaged over about 0.1 eV.", "A label such as Er1 counts that element's sites, in the structure's order.", "Our list of phases has no other structure of this formula, so none was compared.", "Er is calculated as trivalent, with its 4f electrons held in the core, so their moment and levels are left out. Its PAW file is pslibrary's, regenerated with an added f projector that was set by agreement with VASP.", "Holding 4f in the core leaves false steps in formation energy from one lanthanide to the next. The energy above the hull mostly cancels these steps. A frozen 4f shell overstates the lanthanides' contraction."], "structure": {"cell": {"a": 14.576, "b": 7.187, "c": 9.984, "beta": 111.42}, "sites": [["Er", "2a", 0, 0, 0], ["Er", "2a", 0.017, 0, 0.3915], ["Er", "2a", 0.143, 0, 0.7756], ["Er", "2a", 0.2552, 0, 0.225], ["Er", "2a", 0.3231, 0, 0.6229], ["Er", "2a", 0.4782, 0, 0.9999], ["Er", "2a", 0.5113, 0, 0.3753], ["Er", "2a", 0.6269, 0, 0.7497], ["Er", "2a", 0.7517, 0, 0.2495], ["Er", "2a", 0.8226, 0, 0.6107], ["Ru", "4b", 0.177, 0.2421, 0.4063], ["Ru", "4b", 0.1782, 0.2836, 1.0001], ["Ru", "4b", 0.3108, 0.2878, 0.854], ["Ru", "4b", 0.3839, 0.2875, 0.1462], ["Ru", "4b", 0.4735, 0.2525, 0.5942], ["C", "2a", 0.7887, 0, 0], ["C", "4b", 0.0358, 0.2501, 0.8349], ["C", "4b", 0.0391, 0.2473, 0.2069], ["C", "4b", 0.1085, 0.2473, 0.5667], ["C", "4b", 0.1184, 0.2498, 0.1651], ["C", "4b", 0.2072, 0.2524, 0.6418], ["C", "4b", 0.2909, 0.1027, 1.0001], ["C", "4b", 0.3251, 0.24, 0.4332], ["C", "4b", 0.3863, 0.251, 0.3584], ["C", "4b", 0.4355, 0.2523, 0.7933]], "relaxed_in": "r²SCAN", "before_relaxation": {"source": "a measured one from the Crystallography Open Database", "space_group": "Cm", "cell": {"a": 14.578, "b": 7.219, "c": 10.004, "beta": 111.36}, "sites": [["Er", "2a", 0, 0, 0], ["Er", "2a", 0.0165, 0, 0.3908], ["Er", "2a", 0.1418, 0, 0.7751], ["Er", "2a", 0.2545, 0, 0.2248], ["Er", "2a", 0.3233, 0, 0.6239], ["Er", "2a", 0.4785, 0, 0.9995], ["Er", "2a", 0.5109, 0, 0.3742], ["Er", "2a", 0.6252, 0, 0.7476], ["Er", "2a", 0.7512, 0, 0.2515], ["Er", "2a", 0.8218, 0, 0.6106], ["Ru", "4b", 0.1766, 0.241, 0.4063], ["Ru", "4b", 0.1775, 0.2834, 0.9999], ["Ru", "4b", 0.3104, 0.2864, 0.8537], ["Ru", "4b", 0.3834, 0.2858, 0.1459], ["Ru", "4b", 0.4731, 0.2537, 0.5933], ["C", "2a", 0.7899, 0, 0.0003], ["C", "4b", 0.0346, 0.251, 0.8314], ["C", "4b", 0.0395, 0.24, 0.2064], ["C", "4b", 0.1089, 0.249, 0.5668], ["C", "4b", 0.1189, 0.25, 0.167], ["C", "4b", 0.2067, 0.25, 0.6424], ["C", "4b", 0.288, 0.096, 0.9971], ["C", "4b", 0.325, 0.237, 0.4344], ["C", "4b", 0.3872, 0.254, 0.3592], ["C", "4b", 0.4344, 0.257, 0.7919]]}}, "values": {"formation_energy_eV_per_atom": -0.385, "energy_above_hull_meV_per_atom": 0, "band_gap_eV": 0.0, "states_at_fermi_level_per_eV_per_atom": 0.34, "unenhanced_sommerfeld_coefficient_mJ_per_K2_per_mol_of_atoms": 0.8, "density_g_per_cm3": 9.93, "volume_Å3_per_atom": 12.48, "magnetic_order_without_4f_moments": "none", "dimensions_of_bonding": 3, "is_polar": true, "nearest_neighbours_Å": {"C–C": 1.36, "Ru–C": 2.07, "Er–C": 2.51}, "neighbours": {"Er1": "9 C (4 at 2.62, 4 at 2.63 and 1 at 3.08 Å), 6 Ru (4 at 3.02 and 2 at 3.30 Å) and 4 Er (1 at 3.57, 1 at 3.58 and 2 at 3.61 Å)", "Er2, Er5 and Er10": "6 C at 2.51 to 2.66 Å, 6 Ru at 2.87 to 3.15 Å and 4 Er at 3.37 to 3.61 Å [ErC₆ trigonal prism; more C from 3.46 Å]", "Er3": "8 C (4 at 2.59, 2 at 2.62 and 2 at 2.65 Å), 6 Ru (2 at 2.93, 2 at 3.05 and 2 at 3.08 Å) and 5 Er (1 at 3.48, 1 at 3.57 and 3 at 3.60 Å)", "Er4": "8 C (4 at 2.59 and 4 at 2.61 Å), 6 Ru (2 at 2.94, 2 at 3.02 and 2 at 3.08 Å) and 4 Er (1 at 3.48, 1 at 3.58 and 2 at 3.60 Å)", "Er6": "10 C (4 at 2.65, 4 at 2.77 and 2 at 2.83 Å), 6 Ru (4 at 3.12 and 2 at 3.30 Å) and 4 Er (1 at 3.60 and 3 at 3.61 Å)", "Er7": "6 C (2 at 2.53, 2 at 2.61 and 2 at 2.64 Å), 6 Ru (2 at 2.97, 2 at 3.04 and 2 at 3.14 Å) and 5 Er (1 at 3.48, 1 at 3.50 and 3 at 3.60 Å) [ErC₆ trigonal prism; 4 more C at 3.44 to 3.53 Å]", "Er8 and Er9": "7 C at 2.52 to 2.74 Å, 6 Ru at 2.80 to 2.93 Å and 4 Er at 3.37 to 3.60 Å [2 more C at 3.48 Å]", "Ru1 and Ru5": "5 C at 2.08 to 2.25 Å and 6 Er at 2.86 to 3.05 Å", "Ru2": "4 C (1 at 2.09, 2 at 2.14 and 1 at 2.24 Å), 6 Er (4 at 2.80 to 2.94 and 2 at 3.30 Å) and 3 Ru (2 at 2.81 and 1 at 3.11 Å)", "Ru3 and Ru4": "4 C at 2.07 to 2.22 Å, 3 Ru at 2.72 to 3.06 Å and 6 Er at 2.93 to 3.15 Å", "C1": "6 Ru (2 at 2.21, 2 at 2.22 and 2 at 2.24 Å) and 3 Er (1 at 2.73, 1 at 2.74 and 1 at 3.08 Å)", "C2, C3, C4, C5, C6, C8, C9 and C10": "1 C at 1.36 to 1.37 Å, 2 Ru at 2.08 to 2.25 Å and 4 Er at 2.51 to 2.77 Å", "C7": "1 C at 1.48 Å, 3 Ru (2 at 2.07 and 1 at 2.09 Å) and 3 Er (2 at 2.59 and 1 at 2.83 Å)"}, "lowest_mixture_of_other_formulas": [{"formula": "Er2RuC4", "space_group": "Ibam", "share_of_atoms": 0.718, "formation_energy_eV_per_atom": -0.412, "structure_is_by_analogy": true}, {"formula": "ErRu3C", "space_group": "Pm-3m", "share_of_atoms": 0.256, "formation_energy_eV_per_atom": -0.296, "structure_is_from": "the Materials Project"}, {"formula": "C", "share_of_atoms": 0.026}], "energy_above_that_mixture_meV_per_atom": -13}, "measured": ["Measured at an unlisted temperature: a = 14.578 Å, b = 7.219 Å, c = 10.004 Å and β = 111.36° (Hoffmann and Jeitschko, Acta Crystallographica B, 1998; COD 2003118). The relaxed volume is 0.7% smaller. In the measured cell, the relaxed fractional coordinates put every atom within 0.07 Å of its measured place. One C atom's nearest C in the measured crystal lies at 1.39 Å, and in the relaxed one those two lie 1.48 Å apart. Either the calculation or the measurement may be at fault, since published coordinates are often much less sure than the cell."], "notes_on_the_results": {"notes": ["Through its 6 to 10 C, each Er shares faces with 2 Er, edges with 3 to 6 Er and 6 to 10 Ru, and corners with 6 to 10 Er and 0 to 2 Ru. Through their 5 C, Ru1 and Ru5 each share edges with 10 Er, and corners with 5 Ru (Ru–C–Ru 137 to 148°). Through their 4 C, Ru2 to Ru4 each share edges with 6 Er and 2 Ru, and corners with 2 Er and 5 Ru (Ru–C–Ru 87 to 148°).", "The formation energy is relative to hcp Er (taken without spin, though weak 5d moments would lower that metal by about 20 meV per atom in r²SCAN with 4f frozen), hcp Ru and graphite.", "The relaxed crystal is itself among the listed phases, one from the Materials Project, and the Materials Project or the COD lists a sample in its space group.", "No lower state came from starting with parallel or opposed spins. The first, coarse run had moments, which died in the relaxation."]}, "run_times": {"relaxation_and_ground_state": ["The learned potential PET-OMat, first guess at the structure, which DFT may not use (39 atoms): 13 s on 4 vCPUs (AMD EPYC).", "Our DFT code, r²SCAN single point, 13 runs: from 21 s (39 atoms, 72 k-points, light settings) to 2.2 min (78 atoms, 36 k-points, spin-polarised, light settings) on 16 vCPUs (AMD EPYC), summing to 14 min.", "Our DFT code, r²SCAN relaxation, 2 runs (39 atoms, 100 k-points, spin-polarised, 6 steps): 3.1 to 3.5 min each on 16 vCPUs (AMD EPYC).", "Our DFT code, r²SCAN single point with band energies (39 atoms, 108 k-points, bands at 172 k-points): 2.3 min on 16 vCPUs (AMD EPYC).", "Together these used 6.2 vCPU-hours."]}}